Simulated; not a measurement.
{"property": "capture of carriers at a defect's level", "host": "germanium", "formula": "Ge", "space_group": "Fd-3m", "defect": "a vacancy of Ge next to a vacancy of Ge", "symbol": "v_Ge–v_Ge", "level": "(0/-1)", "method": "Every value is calculated by DFT, and not measured, in a plane-wave PAW program. The cell has 216 sites, on the measured lattice (at 298 K, doi:10.1107/S0021889875010965). Each charge's start came from a search of many sites, shapes and spins in r²SCAN and HSE06, on an earlier build. HSE06 relaxed those starts. To find two states that a downhill path joins, one charge's structure is then given the other charge and relaxed. There is no spin–orbit coupling, dispersion term, vibrational entropy or narrowing of the gap by vibrations.", "no_result_in_HSE06": "On a further relaxation a carrier spread over the cell. So it has no curves, which doesn't show that the real defect lacks this level.", "run_times": ["HSE06 relaxation and search for lower electronic states in the DFT code, 3 runs (214 atoms): 51 to 113 s each on one H100."]}